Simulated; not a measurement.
{"formula": "BaPt2ZnIn", "space_group": "I-4m2", "property": "electric field gradients and quadrupole couplings", "method": {"name": "r²SCAN", "program": "dft", "known_error": "These runs use's own PAW data, which differ from the ground state's."}, "notes": ["The gradients are for atoms at rest. Vzz is the tensor's principal value of largest size. A coupling is the size of eQVzz/h, for the isotope's tabulated quadrupole moment Q (Stone, IAEA, INDC(NDS)-0833, 2021).", "Spin–orbit coupling is left out, which can move the gradients at and beside Pt and In. In our tests it moved some heavy elements' by next to nothing, and Bi's in Bi₂Se₃ by over half.", "We haven't compared a gradient at Pt with measurement, so the known error doesn't cover it."], "caution": "Some of these results are doubtful; see the notes after them.", "structure": {"cell": {"a": 4.414, "c": 11.621}, "sites": [["Ba", "2a", 0, 0, 0], ["Pt", "4e", 0, 0, 0.3827], ["Zn", "2c", 0, 0.5, 0.25], ["In", "2d", 0, 0.5, 0.75]], "relaxed_in": "r²SCAN", "starting_structure": "a calculated one from the Open Quantum Materials Database"}, "values": {"sites": {"Ba": {"Vzz_1e21_V_per_m2": 7.93, "asymmetry": 0.0, "isotope": "137Ba", "quadrupole_coupling_size_MHz": 45.3, "highest_NQR_line_MHz": 22.6}, "Pt": {"Vzz_1e21_V_per_m2": -17.7, "asymmetry": 0.32, "Vzz_axis": "along c (towards a neighbouring Pt)"}, "Zn": {"Vzz_1e21_V_per_m2": 1.32, "asymmetry": 0.0, "isotope": "67Zn", "quadrupole_coupling_size_MHz": 3.9, "highest_NQR_line_MHz": 1.17}, "In": {"Vzz_1e21_V_per_m2": -1.59, "asymmetry": 0.0, "isotope": "115In", "quadrupole_coupling_size_MHz": 29.7, "highest_NQR_line_MHz": 4.95}}}, "ground_state": {"method": "r²SCAN", "program": "dft", "energy_above_hull_meV_per_atom": 58, "magnetic_order": "none"}, "notes_on_the_results": {"notes": ["By Löwdin's projections in the DFT code, Pt's d orbitals hold 9.19 electrons, and dxy + dx²−y² − (dxz + dyz)/2 − dz² is +0.04, with z along the axis of Vzz. These counts move charge from anions to cations, so they compare only between sites with like neighbours, and to about 0.03 electron. A positive imbalance makes Vzz more positive, but uneven p orbitals, which aren't counted, often outweigh it.", "The gradient at Pt is what is left of large parts that cancel.", "At Ba, Zn and In, a coarser mesh of k-points may change the gradient by up to a quarter, or by 0.04 × 10²¹ V/m² where it is small."]}, "run_times": {"this_property": ["r²SCAN single point with electric field gradients (5 atoms, 4,000 k-points): 29 s on 4 vCPUs (Intel Xeon).", "r²SCAN single point with electric field gradients on a coarser k-mesh as a check (5 atoms, 1,600 k-points): 27 s on 4 vCPUs (Intel Xeon).", "r²SCAN single point (5 atoms, 864 k-points): 21 s on 4 vCPUs (AMD EPYC).", "Together these used 5.1 vCPU-minutes."]}}